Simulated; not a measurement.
{"formula": "V2O3", "space_group": "C2/c", "property": "relaxed structure and formation energy", "method": {"name": "r²SCAN+U (U = 1 eV on V)", "program": "dft", "known_error": "On oxides and halides with a U in our tests, it missed measured formation enthalpies by 0.03 eV per atom and volumes by 1% on average. Its competing phases and elements may have used one too. Put on one zero, their energies agreed within 0.13 meV per atom in nine of ten, but about one magnetic run in fifty ended in another state."}, "notes": ["A learned potential took the relaxation's first steps, and DFT finished it. No distortion of lower symmetry was looked for, except any that an order of spins or orbitals brings, so the crystal may be unstable against one.", "The hull is built from a list of measured and predicted phases of these elements, in the same method. Most of those were relaxed by a learned potential and then loosely by DFT, which in a few left the potential's cell as it was.", "The energies of the metals with a U, and of O₂, F₂ and Cl₂, each have a shift that is fitted to measured formation enthalpies.", "A label such as O1 counts that element's sites, in the structure's order.", "The formation energy is relative to V's fitted energy and O₂'s fitted energy.", "Its gap is called direct or indirect in the zone of the magnetic cell, which is twice as large as the crystal's primitive cell and folds its bands.", "In our tests on oxides, the gap in r²SCAN with a U missed measured ones by 0.5 eV on average, and was about as often too wide as too narrow.", "r²SCAN+U can choose the wrong magnetic order, or give one to a crystal that really has none.", "With a U, an order of the d orbitals can distort a crystal far more than it really does."], "caution": "Some of these results are doubtful; see the notes after them.", "values": {"formation_energy_eV_per_atom": -2.517, "energy_above_hull_meV_per_atom": 0, "band_gap_eV": 0.77, "gap_is_direct": false, "least_direct_gap_eV": 0.87, "density_g_per_cm3": 4.91, "volume_Å3_per_atom": 10.14, "magnetic_order": "antiferromagnetic", "kind_of_order_is_decided_in_this_method": false, "net_moment_μB_per_formula_unit": 0.0, "dimensions_of_bonding": 3, "is_polar": false, "nearest_neighbours_Å": {"V–O": 1.94}, "neighbours": {"V": "6 O at 1.94 to 2.12 Å [VO₆ octahedron, angles 78 to 102°]", "O1": "4 V (2 at 1.94 and 2 at 2.12 Å)", "O2": "4 V at 1.97 to 2.08 Å"}, "shortest_distances_of_other_pairs_Å": {"V–V": 2.77}, "lowest_mixture_of_other_formulas": [{"formula": "V3O5", "space_group": "P-1", "share_of_atoms": 0.533, "formation_energy_eV_per_atom": -2.519, "structure_is_from": "the Materials Project"}, {"formula": "V3O4", "space_group": "I4_1md", "share_of_atoms": 0.467, "formation_energy_eV_per_atom": -2.413, "structure_is_by_analogy": true}], "energy_above_that_mixture_meV_per_atom": -47}, "measured": ["Measured at an unlisted temperature: a = 8.610 Å, b = 5.003 Å, c = 5.543 Å and β = 122.98° (Rozier et al., Zeitschrift für anorganische und allgemeine Chemie 628, 1236, 2002; COD 1532125). The relaxed volume is 1.3% larger. In the measured cell, the relaxed fractional coordinates put every atom within 0.04 Å of its measured place.", "The calculation began from the structure of COD 1532124 (Rozier et al., Zeitschrift für anorganische und allgemeine Chemie 628, 1236, 2002).", "The measured band gap is 0.6 eV, at an unstated temperature, taken here to be of the form with space group C2/c (quoted by Kuklin et al., Molecules, 2022).", "The measured optical gap is about 0.5 eV, at 100 K, by reflectance and ellipsometry, on a polycrystalline film, taken here to be of the form with space group C2/c (Qazilbash et al., arXiv:0803.2739, 2008).", "The measured magnetic order is antiferromagnetic, in alternating ferromagnetic layers normal to the 5.0 Å axis, at 77 K, by neutron diffraction, on a powder and single crystals (Moon, Journal of Applied Physics, 1970).", "The measured ordered moment of its V atoms is 1.2 μB, at a low temperature, by neutron diffraction, on a powder and single crystals (Moon, Journal of Applied Physics, 1970).", "The measured Néel temperature is about 154 K, on cooling, against 170 K on warming, by neutron diffraction, on a powder and single crystals (Moon, Journal of Applied Physics, 1970).", "The measured direction of the moments is perpendicular to the 5.0 Å axis, about 71° from the rhombohedral phase's threefold axis, at a low temperature, by neutron diffraction, on a powder and single crystals (Moon, Journal of Applied Physics, 1970).", "A measured gap includes the effects of vibrations and of spin–orbit coupling, which usually narrow it, and an optical one is lower again by the exciton's binding. Where the gap is indirect, a value that isn't said to be direct or indirect may be the lowest direct gap.", "A real order can be non-collinear, or repeat over a longer distance than any of the few arrangements that are calculated.", "An ordered moment that is measured by neutrons includes the orbital part, and in an antiferromagnet is lowered by zero-point fluctuations of the spins, while a calculated one is the spin within a sphere.", "Measured on V2O3 (R-3c): density 4.87 g/cm³ (293 K).", "Measured on V2O3 (corundum, R-3c): density 4.87 g/cm³ (given as specific gravity).", "Measured on V2O3 (R-3c): formation enthalpy -1213 kJ/mol (298 K).", "Measured on V2O3 (R-3c): formation enthalpy -290 kcal/mol (298 K).", "Measured: optical gap 0.66 eV (monoclinic, low-temperature insulating phase).", "Measured: volume 10.01 Å³/atom (diffraction)."], "structure": {"cell": {"a": 8.631, "b": 5.074, "c": 5.545, "beta": 123.34}, "sites": [["V", "8f", 0.0955, 0.2469, 0.0482], ["O", "4e", 0, 0.0697, 0.25], ["O", "8f", 0.1527, 0.4001, 0.7579]], "relaxed_in": "r²SCAN+U (U = 1 eV on V)", "before_relaxation": {"source": "a measured one from the Crystallography Open Database", "space_group": "R-3c", "cell": {"a": 4.942, "c": 14.016}, "sites": [["V", "12c", 0, 0, 0.1533], ["O", "18e", 0.3198, 0, 0.25]]}}, "notes_on_the_results": {"notes": ["The crystal's relaxation began in space group R-3c with 10 atoms in the primitive cell, and didn't keep that symmetry.", "Through its 6 O, V shares a face with 1 V, edges with 3 V, and corners with 9 V (V–O–V 120 to 134°).", "Another structure of this formula, one from the Materials Project in space group Ibca, lies 2 meV per atom above the crystal, which counts as a tie, and its volume is about 3% larger.", "The relaxed crystal is itself among the listed phases, one from the Materials Project, and the Materials Project or the COD lists a sample in its space group.", "The magnetic order is undecided, since the states that were compared may fill their orbitals differently.", "Against the structure on which the magnetic orders were first compared, the lowest one's relaxation strains the crystal by up to 2.5% and shifts atoms by up to 0.07 Å.", "Occupations of the d shells' natural orbitals, out of 1 for each spin, with U = 1 eV on V: V, majority 0.97, 0.95, 0.29, 0.22, 0.17 and minority 0.23, 0.20, 0.11, 0.08 × 2.", "The electrons with a U may settle in several states, and this is the lowest that a search found in this cell. The orbitals with a U have less symmetry than the starting structure, and the atoms were free to follow."]}, "run_times": {"relaxation_and_ground_state": ["r²SCAN+U single point, 13 runs: from 5 s (10 atoms, 320 k-points, light settings) to 16 s (10 atoms, 108 k-points, spin-polarised) on 4 vCPUs, summing to 2.4 min.", "r²SCAN+U single point, 12 runs (spin-polarised): from 6 s (20 atoms, 200 k-points, light settings) to 26 s (20 atoms, 160 k-points, light settings) on 16 vCPUs, summing to 2.5 min.", "r²SCAN+U search for the lowest filling of the orbitals, 3 runs (spin-polarised, light settings): from 11 s (20 atoms, 18 k-points) to 63 s (10 atoms, 3×3×3 k-mesh) on 4 vCPUs, summing to 97 s.", "r²SCAN+U relaxation (10 atoms, 432 k-points, spin-polarised, 5 steps): 16 s on 4 vCPUs (Intel Xeon 6975P-C).", "r²SCAN+U relaxation, 4 runs (spin-polarised): from 18 s (20 atoms, 90 k-points, 10 steps) to 31 s (20 atoms, 90 k-points, 12 steps) on 16 vCPUs (AMD EPYC), summing to 98 s.", "r²SCAN+U single point with band energies, 5 runs (20 atoms, 200 k-points, spin-polarised): from 7 s (bands at 8 k-points) to 27 s (bands at 198 k-points) on 16 vCPUs (AMD EPYC), summing to 78 s.", "Together these used 1.7 vCPU-hours."]}}